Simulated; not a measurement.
{"formula": "C22H18O8", "space_group": "P-1", "property": "band gap", "method": {"name": "HSE06, without phonons or spin–orbit coupling, but for the values that name the coupling", "program": "dft", "known_error": ""}, "notes": ["Coordinates of k are in the reciprocal axes of the conventional cell."], "values": {"band_gap_eV": 3.57, "gap_type": "direct", "valence_top_at": "zone-boundary point k = (0.5, 0, 0)", "conduction_bottom_at": "zone-boundary point k = (0.5, 0, 0)", "least_direct_gap_eV": 3.57, "band_gap_with_spin_orbit_eV": 3.57}, "structure": {"cell": {"a": 5.526, "b": 7.95, "c": 10.708, "alpha": 102.25, "beta": 104.45, "gamma": 96.95}, "sites": [["C", "2i", 0.0092, 0.147, 0.4499], ["C", "2i", 0.0589, 0.3305, 0.0923], ["C", "2i", 0.1051, 0.2106, 0.8752], ["C", "2i", 0.1103, 0.8612, 0.4508], ["C", "2i", 0.1185, 0.0092, 0.3995], ["C", "2i", 0.1322, 0.8991, 0.1594], ["C", "2i", 0.1788, 0.7766, 0.9423], ["C", "2i", 0.201, 0.3233, 1.0015], ["C", "2i", 0.2335, 0.7114, 0.4075], ["C", "2i", 0.2359, 0.0271, 0.2899], ["C", "2i", 0.2726, 0.8922, 0.067], ["H", "2i", 0.0155, 0.2622, 0.411], ["H", "2i", 0.1318, 0.4195, 0.1904], ["H", "2i", 0.2174, 0.2049, 0.805], ["H", "2i", 0.1864, 0.4908, 0.64], ["H", "2i", 0.2897, 0.7677, 0.8715], ["H", "2i", 0.3871, 0.4051, 0.0304], ["H", "2i", 0.449, 0.6158, 0.6781], ["H", "2i", 0.4563, 0.9773, 0.0962], ["H", "2i", 0.5112, 0.6424, 0.3433], ["O", "2i", 0.1535, 0.5624, 0.4121], ["O", "2i", 0.3643, 0.5108, 0.6934], ["O", "2i", 0.4057, 0.1524, 0.3095], ["O", "2i", 0.4311, 0.7521, 0.3663]], "relaxed_in": "r²SCAN+rVV10", "starting_structure": "a measured one from the Crystallography Open Database"}, "ground_state": {"method": "r²SCAN+rVV10", "program": "dft", "energy_above_hull_meV_per_atom": 192, "band_gap_eV": 2.88, "magnetic_order": "none"}, "notes_on_the_results": {"notes": ["Spin–orbit coupling doesn't change the gap in r²SCAN on this structure, and so is taken not to change HSE06's.", "The remaining notes are on the crystal's structure and ground state.", "Its volume ends 8% smaller than in the measured structure from which it began. The calculation leaves out thermal and zero-point expansion."]}, "run_times": {"this_property": ["HSE06 single point with band energies (48 atoms, 24 k-points, bands at 5 k-points): 14 s on 32 vCPUs (AMD EPYC).", "r²SCAN single point, 2 runs (48 atoms): 5 s (24 k-points) and 13 s (96 k-points) on 16 vCPUs (AMD EPYC).", "r²SCAN single point with band energies, 3 runs (48 atoms, 24 k-points): from 8 s (bands at 30 k-points) to 16 s (bands at 114 k-points) on 16 vCPUs, summing to 36 s.", "r²SCAN+SOC single point with band energies (48 atoms, 24 k-points, with a search for the band edges over many further k-points): 17 s on 16 vCPUs (AMD EPYC).", "Together these used 26 vCPU-minutes.", "Of these, the runs added for a study of the band edges with spin–orbit coupling (methods run: r²SCAN, r²SCAN+SOC) used 19 vCPU-minutes.", "A calculation may also rest on runs that weren't added for it."]}}